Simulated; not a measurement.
{"formula": "Ga3AlAs4", "space_group": "P-43m", "property": "core-level binding energy in X-ray photoemission", "of": {"line": "Al 2p3/2"}, "method": {"name": "HSE06 without the valence electrons' spin–orbit coupling, with a core electron taken out of one atom in a supercell of 32 atoms, and the valence electrons relaxed (ΔSCF)", "program": "dft", "known_error": "In our tests without moments, this calculation in HSE06 missed 25 measured lines of B to Ti by 0.45 eV on average, mostly on the low side."}, "notes": ["The hole leaves the supercell charged. The DFT code adds 0.22 eV for its periodic images, with the electrons' permittivity of 10.6 that it gives in r²SCAN.", "Counted from the valence band's top, an energy tells as much of that top as of the atom's charge, and a spectrum that is counted from the Fermi level would lie higher.", "The energies are the calculation's own, with no measured line to set their scale. In the supercell, the DFT code's search for a lower state of the electrons was off. Satellites, vibrations and surfaces are left out.", "The remaining notes are on the crystal's structure and ground state.", "The gap in r²SCAN is typically 20 to 30% too narrow, by our tests."], "structure": {"cell": {"a": 5.671}, "sites": [["Ga", "3c", 0, 0.5, 0.5], ["Al", "1a", 0, 0, 0], ["As", "4e", 0.2498, 0.2498, 0.2498]], "relaxed_in": "r²SCAN", "starting_structure": "an ordered model of a disordered alloy, made by putting other elements into a structure from the Materials Project or the Crystallography Open Database and relaxing it with the learned potential PET-OMat"}, "values": {"binding_energy_from_the_valence_band_top_eV": 72.82, "counted_from": "the valence band's top"}, "ground_state": {"method": "r²SCAN", "program": "dft", "energy_above_hull_meV_per_atom": 3, "magnetic_order": "none"}, "notes_on_the_results": {"notes": ["The same calculation in plain r²SCAN gives 74.54 eV. Part of that difference is the core's own, and alike in all of the element's crystals."]}, "run_times": {"this_property": ["HSE06 single point (8 atoms, 108 k-points): 21 s on 16 vCPUs (AMD EPYC).", "r²SCAN DFPT permittivity and Born charges with their ground state (8 atoms, 5×5×5 k-mesh, 8×8×8 k-mesh for the density and further k-points of its own for the field's response): 52 s on 4 vCPUs (AMD EPYC).", "pydefect, image-charge correction: 2 s on 4 vCPUs (AMD EPYC).", "HSE06 ΔSCF core-level binding energy from a ground state and a spin-polarised core-hole run (32 atoms, 3×3×3 k-mesh): 11 min on 16 vCPUs (AMD EPYC).", "r²SCAN single point (8 atoms, 108 k-points): 7 s on 4 vCPUs (AMD EPYC).", "r²SCAN ΔSCF core-level binding energy from a ground state and a spin-polarised core-hole run (32 atoms, 3×3×3 k-mesh): 46 s on 16 vCPUs (AMD EPYC).", "Together these used 3.2 vCPU-hours."]}}